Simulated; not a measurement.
{"fragment": "Ir(Me-amd)(CO)2", "formula": "IrC6H9N2O2", "abbreviations": {"Me-amd": "N,N'-dimethylacetamidinate, C4H9N2"}, "face": "IrAl(110)", "about": "Part of a network of reactions for the thermal atomic layer deposition of IrAl on itself. The slab was cut from the crystal at rev-vdW-DF2's lattice (a = 3.006 Å), and is 6.5 Å thick, with its lowest 50% of atoms held and Al and Ir outermost. In rev-vdW-DF2 it had the lowest surface energy, by only 1 to 3%, of 8 endings of 5 low-index faces that aren't polar, each in its smallest cell, at chemical potentials midway between those of the film's equilibria with its two neighbouring solids. In rev-vdW-DF2's tests of this slab with Cl, CO and an adatom, a finer k-mesh than the energies' moved an energy of adsorption by up to 0.04 eV (2.2%), a wider cell (where the site was the same) by 0.02 eV (1.0%), and more held layers by 0.08 eV (4.1%), where the percentages are of those energies' mean size.", "method": "Plane-wave PAW DFT. rev-vdW-DF2 made the structures and vibrations, from starts that learned potentials proposed, and r²SCAN+rVV10, optB88-vdW and RPBE are single points on those structures. optB88-vdW is close kin to rev-vdW-DF2, so their agreement shows little, and RPBE has no dispersion, so it binds large fragments too weakly. A star marks what is adsorbed. Each fragment is alone in its cell on a clean face, where a film that grows is crowded and rough. Energies are electronic, with no zero-point energy unless they say so. The slab is Al56Ir56, with its lowest 56 atoms held, in a cell of 1.79 nm² by 25 Å, with a dipole correction. Its k-mesh is 2×2 shifted for structures and 2×2 shifted for energies, which are extrapolated from a Gaussian smearing of 0.2 eV. Each energy had a search for lower electronic states. rev-vdW-DF2's also tested for a magnet, and the other methods have spin only where it found one. Free molecules and solids were relaxed in rev-vdW-DF2 too, in cells and meshes of their own, and each method has one cutoff for them and the slab. Atoms count as bonded within 1.22 times the sum of their covalent radii plus 0.1 Å, and hollows of different stacking aren't told apart. Wavenumbers are with the slab held still, so by the reduced mass the stretch of a bond to one of its atoms is too low, by up to about half where that atom is much the lighter.", "search": "The learned potential PET-MAD relaxed 112 starts, which were made by bringing the free molecule down onto the face, and as that could put its centre on the slab, 72 more that were docked. It then tried 96 changes to the lowest. Another learned potential relaxed 144 more starts. DFT relaxed 4 of the proposed structures.", "known_errors": ["Against 9 binding energies of H, O and small molecules on Ru, Rh and Ir, derived from measurements, the mean absolute error was 0.33 eV (29% of the mean size) in rev-vdW-DF2, 0.49 (43%) in r²SCAN+rVV10, 0.33 (29%) in optB88-vdW and 0.29 (25%) in RPBE. In rev-vdW-DF2, all of them were too strong. RPBE's error is mostly that of NH₃ and two alkanes, which it binds too weakly or not at all. In rev-vdW-DF2, 7 differences between them of over 0.2 eV (0.61 on average) were 25% off, and 100% had the right sign. So rev-vdW-DF2 missed our pass mark (0.2 eV and 25%, with differences under 50% off and 85% right in sign). Trends between faces are barely tested. No measured case had a halogen, a precursor or a large ligand, or was on Mo or a compound.", "In all 26 whole reactions that were checked against tabulated enthalpies (of metal halides, carbonyls and RuO₄), all four methods put the way from the gaseous precursor to the film too far uphill, by a mean 1.6 to 1.9 eV a molecule (47% to 57% of the mean size). Their spread doesn't show this error, and how it's shared among the steps is unknown.", "A random 75 early fragments were searched again, about three times as hard and from another seed. In rev-vdW-DF2 that found a state over 0.1 eV lower (3% of a mean formation energy) in 6 of them, by at most 0.8 eV. The larger ones among them had had about 50 to 65 starts on PET-MAD, where later ones have 112."], "adsorption_energy_eV": {"reaction": "Ir(Me-amd)(CO)2(g) → Ir(Me-amd)(CO)2*", "rev-vdW-DF2": -3.05, "r²SCAN+rVV10": -3.48, "optB88-vdW": -3.04, "RPBE": -0.93, "range": "2.55 eV, 97% of their mean size (0.44 eV without RPBE)", "signs": "agree"}, "formation_energy_eV": {"reaction": "Ir(solid) + 6 CH4(g) + 2 NH3(g) + 2 H2O(g) → Ir(Me-amd)(CO)2* + 12.5 H2(g)", "rev-vdW-DF2": 6.04, "r²SCAN+rVV10": 6.85, "optB88-vdW": 5.7, "RPBE": 8.76, "range": "3.06 eV, 45% of their mean size (1.15 eV without RPBE)", "signs": "agree"}, "desorption": {"about": "Whole, by detailed balance with an ideal gas, assuming that every collision sticks with no barrier, on 15 sites a nm². It may react sooner. The adsorbate's atoms vibrate harmonically on a rigid slab, with imaginary modes and those under 50 cm⁻¹ raised to that, which understates the entropy of what is loosely bound.", "°C": [200, 300, 400], "rev-vdW-DF2_zero_point_change_on_adsorbing_eV": 0.04, "free_energy_of_adsorption_at_10_Pa_eV": {"rev-vdW-DF2": [-1.34, -1.0, -0.65], "r²SCAN+rVV10": [-1.78, -1.43, -1.09], "optB88-vdW": [-1.34, -0.99, -0.65]}, "log10_rate_constant_per_s": {"rev-vdW-DF2": [-10.7, -5.2, -1.3], "r²SCAN+rVV10": [-15.3, -9.0, -4.6], "optB88-vdW": [-10.6, -5.1, -1.3], "range": [4.7, 3.9, 3.3]}, "unbound_at_this_structure_or_too_weakly_bound_for_a_rate_in": ["RPBE"]}, "in_rev-vdW-DF2": {"bonded": "Ir to 1 Al and 2 Ir; N to 1 Ir; N to 1 Al; C to 1 Ir", "bonds_to_the_slab_Å": {"Ir1–Al(s)": [2.41], "Ir1–Ir(s)": [2.66, 2.83], "N6–Ir(s)": [2.15], "N12–Al(s)": [2.04], "C19–Ir(s)": [2.0]}, "own_bonds_Å": {"C2–N6": 1.47, "N6–C7": 1.31, "C7–C8": 1.5, "Ir1–N12": 2.25, "C7–N12": 1.4, "N12–C13": 1.48, "Ir1–C17": 1.88, "C17–O18": 1.16, "Ir1–C19": 2.06, "C19–O20": 1.19}, "bader_charge_e": -1.07, "bader_charges_e": {"Ir1": -0.03, "C2": 0.31, "N6": -1.08, "C7": 0.96, "C8": 0.02, "N12": -1.23, "C13": 0.28, "C17": 0.9, "O18": -1.12, "C19": 0.76, "O20": -1.1}, "work_function_eV": {"clean": 5.18, "with_it": 4.59}, "d_band_centre_of_the_bonded_atoms_when_clean_eV": -1.7, "largest_move_of_a_slab_atom_Å": 0.24, "wavenumbers_cm-1": "50 53 63 80 90 94 110 111 126 134 167 169 229 234 258 284 298 372 390 411 445 448 456 484 490 517 539 559 612 791 940 1002 1011 1080 1087 1100 1106 1133 1262 1353 1372 1396 1412 1422 1423 1440 1445 1479 1546 1767 1955 2917 2919 2956 2970 2990 3009 3026 3033 3086", "poses_and_their_eV_above_it_on_the_structures_mesh": [["Ir to 1 Al and 2 Ir; N to 1 Ir; N to 1 Al; C to 1 Ir", 0.0], ["Ir to 1 Al and 2 Ir; C to 1 Ir (×2)", 0.03]], "structure_Å": "Ir1 0.00 0.00 1.87; C2 -3.01 3.17 2.77; H3 -2.29 3.89 2.35; H4 -4.03 3.56 2.62; H5 -2.79 3.10 3.84; N6 -2.83 1.89 2.06; C7 -2.71 0.80 2.78; C8 -3.10 0.73 4.23; H9 -3.72 1.58 4.54; H10 -3.68 -0.18 4.41; H11 -2.21 0.69 4.88; N12 -2.20 -0.36 2.19; C13 -2.32 -1.61 2.98; H14 -1.79 -1.54 3.94; H15 -3.38 -1.87 3.16; H16 -1.88 -2.42 2.39; C17 0.17 1.30 3.21; O18 0.24 2.18 3.97; C19 2.04 -0.29 1.94; O20 2.72 -0.62 2.86; Al(s) -0.37 1.27 -0.14; Ir(s) 2.11 0.13 -0.02; Ir(s) -0.24 -1.59 -0.25; Ir(s) -2.84 2.02 -0.08; Al(s) -2.66 -0.64 0.22"}, "run_times": ["a search for a fragment's poses with the learned potential PET-MAD (132 atoms): 4,025 s on 16 vCPUs (Intel Xeon).", "relaxations with a learned potential, and not DFT (132 atoms): 55 s on one shared H100.", "rev-vdW-DF2 relaxation of a slab, 5 runs (112 to 132 atoms): 81 to 1,653 s each on 16 vCPUs (AMD EPYC).", "rev-vdW-DF2 single point on a slab, with a search for lower electronic states, 4 runs (112 to 132 atoms): 57 to 543 s each on 16 vCPUs (AMD EPYC).", "r²SCAN+rVV10 single point on a slab, with a search for lower electronic states, 2 runs (112 to 132 atoms): 245 to 634 s each on 16 vCPUs (AMD EPYC, Intel Xeon).", "optB88-vdW single point on a slab, with a search for lower electronic states, 2 runs (112 to 132 atoms): 75 to 96 s each on 16 vCPUs (AMD EPYC, Intel Xeon).", "RPBE single point on a slab, with a search for lower electronic states, 2 runs (112 to 132 atoms): 50 to 153 s each on 16 vCPUs (AMD EPYC, Intel Xeon).", "rev-vdW-DF2 force constants of an adsorbate by finite differences in the DFT code, 4 runs (132 atoms): 785 to 2,410 s each on 16 vCPUs (AMD EPYC, Intel Xeon)."]}